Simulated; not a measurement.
{"formula": "Fe3O3(PO4)", "space_group": "R3m", "property": "dielectric response", "method": {"name": "r²SCAN+U (U = 2.5 eV on Fe) finite displacements for the vibrations and the Born charges, by forces and Berry phases, and HSE06 perturbation theory for the electronic permittivity, at 0 K, in its magnetic order", "program": "dft", "known_error": "In our tests of this method on magnetic insulators in which HSE06 gave a value, most of them with a U, the electronic permittivity was typically 5% from the measured one (12 crystals, whose mean errors reached 10%), and the static one typically 7% (15, many measured at room temperature, whose mean errors reached 21%)."}, "notes": ["Perturbation theory here doesn't take r²SCAN with spin, so the electronic permittivity is HSE06's, on the same structure.", "The indices and the reflectance, at normal incidence, hold well below the gap and above the vibrations, and the polarisability is by Clausius and Mossotti's relation. A single permittivity is a mean over directions, and the single index and the reflectance follow from the mean electronic permittivity. The principal indices are listed lowest first, and the birefringence is their spread.", "Tensors have x along a and y in the plane of a and b, and a Born tensor is that of the atom at its site's listed position, with a row for each direction of the field. An element's sites are numbered in the structure's order.", "The listed frequencies are harmonic, at Γ and transverse, with each degenerate set given once. Stability away from Γ wasn't calculated.", "The static permittivity is for a cell that keeps its shape, so it leaves out any part from a piezoelectric strain.", "The remaining notes are on the crystal's structure and ground state.", "In our tests on oxides, the gap in r²SCAN with a U missed measured ones by 0.5 eV on average, and was about as often too wide as too narrow.", "r²SCAN+U can choose the wrong magnetic order, or give one to a crystal that really has none."], "structure": {"cell": {"a": 8.03, "c": 6.871}, "sites": [["Fe", "9b", 0.1298, 0.8702, 0], ["P", "3a", 0, 0, 0.5922], ["O", "3a", 0, 0, 0.8223], ["O", "9b", 0.2066, 0.7934, 0.7745], ["O", "9b", 0.2283, 0.7717, 0.1966]], "relaxed_in": "r²SCAN+U (U = 2.5 eV on Fe)", "starting_structure": "a measured one from the Crystallography Open Database"}, "values": {"static_permittivity": 10.9, "electronic_permittivity": 4.14, "ionic_permittivity": 6.8, "refractive_index": 2.04, "principal_refractive_indices": [2.019, 2.019, 2.069], "birefringence": 0.05, "reflectance_below_the_gap": 0.116, "electronic_polarisability_Å3_per_formula_unit": 15.6, "static_permittivity_tensor": [[11.4, 0, 0], [0, 11.4, 0], [0, 0, 10.1]], "electronic_permittivity_tensor": [[4.08, 0, 0], [0, 4.08, 0], [0, 0, 4.28]], "born_charges_e": [{"site": "Fe", "mean": 3.56, "tensor": [[3.8, -0.48, -0.24], [-0.48, 3.24, 0.14], [-0.26, 0.15, 3.64]]}, {"site": "P", "mean": 4.48, "tensor": [[4.42, 0, 0], [0, 4.42, 0], [0, 0, 4.6]]}, {"site": "O1", "mean": -2.32, "tensor": [[-1.76, 0, 0], [0, -1.76, 0], [0, 0, -3.43]]}, {"site": "O2", "mean": -2.21, "tensor": [[-2.01, -0.36, 0.85], [-0.36, -2.42, -0.49], [0.9, -0.52, -2.21]]}, {"site": "O3", "mean": -2.07, "tensor": [[-2.68, 0.84, -0.88], [0.84, -1.71, 0.51], [-0.85, 0.49, -1.82]]}], "infrared_active_frequencies_cm-1": [131, 180, 229, 249, 307, 326, 349, 369, 395, 528, 541, 585, 622, 663, 906, 1045, 1080], "permittivity_that_each_adds": [0.87, 0.13, 0.08, 1.24, 0.61, 0.97, 0.48, 0.05, 0.0, 1.1, 0.0, 0.16, 0.59, 0.01, 0.14, 0.05, 0.33], "other_optical_frequencies_cm-1": [45, 228, 492], "highest_polar_longitudinal_frequency_cm-1": 1158}, "ground_state": {"method": "r²SCAN+U", "program": "dft", "energy_above_hull_meV_per_atom": 6, "magnetic_order": "antiferromagnetic"}, "notes_on_the_results": {"notes": ["Of the 6.80 that the ions add to the mean permittivity, 1.24 comes from the vibration at 249 cm⁻¹ (kinetic energy 79% O and 21% Fe), 1.10 from that at 528 cm⁻¹ (88% O and 12% Fe) and 0.97 from that at 326 cm⁻¹ (77% O and 18% Fe). The lowest vibration that adds 0.1 or more is at 131 cm⁻¹ (63% O, 25% Fe and 12% P), and adds 0.87. The polar vibrations' mean frequency, weighted by what each adds and taken over inverse squares, is 258 cm⁻¹.", "The lowest optical vibration's kinetic energy is 80% O and 20% Fe, and the highest one's 64% O and 36% P.", "For comparison, the crystal was relaxed again and calculated wholly in PBEsol, with a U of 3.5 eV on Fe. Its volume there is 0.3% smaller. That gives a mean electronic permittivity of 5.36 and a static one of 13.0, with the lowest vibration at 39 cm⁻¹. That relaxation, and any run in PBEsol with phonons or Berry phases, count in this record's times, but not in its values."]}, "run_times": {"this_property": ["r²SCAN+U finite-difference Γ-point phonons with their ground state (22 atoms, 4×4×4 k-mesh, spin-polarised): 10 min on 16 vCPUs (AMD EPYC).", "r²SCAN+U single point with Berry-phase polarisation, 17 runs (22 atoms, 5×5×5 k-mesh, spin-polarised): 41 s to 2.4 min each on 16 vCPUs (AMD EPYC), summing to 30 min.", "HSE06 single point (22 atoms, 3×3×3 k-mesh, spin-polarised): 32 s on 16 vCPUs (AMD EPYC).", "HSE06 DFPT permittivity and Born charges with their ground state (22 atoms, 3×3×3 k-mesh, spin-polarised): 4.6 min on 32 vCPUs (AMD EPYC).", "PBEsol+U single point, 2 runs (22 atoms, spin-polarised): 15 s (50 k-points) and 26 s (175 k-points) on 4 vCPUs (AMD EPYC).", "PBEsol+U relaxation (22 atoms, 50 k-points, spin-polarised, 6 steps): 10 s on 16 vCPUs (AMD EPYC).", "PBEsol+U single point with band energies, 2 runs (22 atoms, 175 k-points, spin-polarised): 14 s (bands at 20 k-points) and 25 s (bands at 50 k-points) on 16 vCPUs (AMD EPYC).", "PBEsol+U DFPT Γ-point phonons, permittivity and Born charges with their ground state (22 atoms, 4×4×4 k-mesh, 4×4×4 k-mesh for the field's response in a reduced basis, spin-polarised): 19 min on 16 vCPUs (AMD EPYC).", "Together these used 19 vCPU-hours."]}}